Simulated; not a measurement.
{"formula": "Mg3HgSe4", "space_group": "P-43m", "property": "band gap", "method": {"name": "HSE06, without phonons or spin–orbit coupling, but for the values that name the coupling", "program": "dft", "known_error": "In our tests on 150 semiconductors to which it gave 1 to 4 eV, HSE06 missed the measured gap by 0.3 eV on average, and was up to about 1 eV too narrow in ionic ones."}, "notes": ["The change that spin–orbit coupling makes to the gap is from HSE06 made self-consistent with it.", "In our tests on 16 gaps under 4 eV, HSE06 with the coupling was 0.2 eV narrower than measured on average, and it can be 1 eV narrower in an ionic crystal."], "structure": {"cell": {"a": 5.979}, "sites": [["Mg", "3c", 0, 0.5, 0.5], ["Hg", "1a", 0, 0, 0], ["Se", "4e", 0.2575, 0.2575, 0.2575]], "relaxed_in": "r²SCAN+rVV10", "starting_structure": "a calculated one, made by putting other elements into a structure from the Materials Project or the Crystallography Open Database and relaxing it with the learned potential PET-OMat"}, "values": {"band_gap_eV": 2.33, "gap_type": "direct", "valence_top_at": "Γ", "conduction_bottom_at": "Γ", "least_direct_gap_eV": 2.33, "band_gap_with_spin_orbit_eV": 2.2, "least_direct_gap_with_spin_orbit_eV": 2.2}, "ground_state": {"method": "r²SCAN+rVV10", "program": "dft", "energy_above_hull_meV_per_atom": 31, "band_gap_eV": 1.84, "band_gap_with_spin_orbit_eV": 1.72, "magnetic_order": "none"}, "run_times": {"this_property": ["HSE06 single point with band energies (8 atoms, 54 k-points, bands at 1 k-point): 20 s on 16 vCPUs (AMD EPYC).", "HSE06 single point (8 atoms, 3×3×3 k-mesh): 8 s on 16 vCPUs (AMD EPYC).", "HSE06+SOC single point (8 atoms, 3×3×3 k-mesh): 33 s on 16 vCPUs (AMD EPYC).", "Together these used 16 vCPU-minutes."]}}